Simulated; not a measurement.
{"formula": "La6ZnGe2S14", "space_group": "P3", "property": "Seebeck coefficient against doping and temperature", "of": {"carriers": "holes"}, "method": {"name": "Boltzmann equation at a constant relaxation time, on r²SCAN's bands with spin–orbit coupling", "program": "The DFT code and BoltzTraP2 26.3.1", "known_error": "In our only tests with gaps over 1 eV in r²SCAN, on three oxides and TiCoSb, whose gaps reach 2.2 eV, it fell short of all 14 measured coefficients, typically by a third. Our checks add no k-points between the lines that a note describes, so a value can occasionally be off by several times what they show, above all where many bands cross near an edge, as in a supercell."}, "notes": ["Each mass is that of one parabolic band with as many holes and the same conductivity or Seebeck coefficient.", "The values without an axis are for grains of all orientations side by side.", "While one sign of carrier conducts, the coefficient depends on how the relaxation time changes with energy, and not on its length. The second set of values has scattering in proportion to the density of states, which in doped crystals missed measurements by more, nearly always falling short, and sometimes had the wrong sign.", "Doping only moves the Fermi level in the static crystal's bands, which is crude at 10²¹ per cm³. Phonon drag and polarons are left out, and whether the crystal can be so doped or so heated isn't calculated.", "The remaining notes are on the crystal's structure and ground state.", "The gap in r²SCAN is typically 20 to 30% too narrow, by our tests."], "caution": "Some of these results are doubtful; see the notes after them.", "values": {"net_doping_per_cm3": [1e+18, 1e+19, 1e+20, 1e+21], "seebeck_coefficient_microvolt_per_K": {"300 K": [533, 340, 177, 80], "600 K": [692, 494, 303, 145], "900 K": [762, 564, 368, 186]}, "seebeck_coefficient_with_scattering_by_density_of_states_microvolt_per_K": {"300 K": [436, 240, 61, -11], "600 K": [571, 373, 181, 38], "900 K": [651, 453, 258, 93]}, "seebeck_coefficient_by_axis_microvolt_per_K": {"a": {"300 K": [560, 366, 201, 74], "600 K": [705, 508, 315, 149], "900 K": [773, 574, 378, 195]}, "c": {"300 K": [521, 327, 164, 85], "600 K": [683, 485, 296, 142], "900 K": [755, 557, 361, 180]}}, "conductivity_over_relaxation_time_1e18_per_ohm_m_s": {"300 K": [0.02, 0.19, 1.5, 7.0], "600 K": [0.009, 0.089, 0.84, 6.0], "900 K": [0.0063, 0.063, 0.61, 5.2]}, "conductivity_over_relaxation_time_by_axis_1e18_per_ohm_m_s": {"a": {"300 K": [0.0097, 0.095, 0.81, 4.5], "600 K": [0.0052, 0.051, 0.49, 3.7], "900 K": [0.0038, 0.038, 0.38, 3.3]}, "c": {"300 K": [0.04, 0.39, 2.8, 12], "600 K": [0.017, 0.16, 1.5, 11], "900 K": [0.011, 0.11, 1.1, 9.0]}}, "fermi_level_below_the_valence_band_top_eV": {"300 K": [-0.1, -0.04, 0.03, 0.12], "600 K": [-0.29, -0.17, -0.05, 0.1], "900 K": [-0.5, -0.32, -0.14, 0.05]}, "conductivity_mass_in_electron_masses": {"300 K": [1.4, 1.5, 1.9, 4.0], "600 K": [3.1, 3.2, 3.4, 4.7], "900 K": [4.5, 4.5, 4.6, 5.4]}, "seebeck_mass_in_electron_masses": {"300 K": [1.4, 1.4, 1.7, 2.8], "600 K": [2.3, 2.3, 2.4, 2.9], "900 K": [2.7, 2.7, 2.7, 2.8]}, "highest_power_factor_over_relaxation_time_1e10_W_per_m_K2_s": {"300 K": 5.2, "600 K": 13, "900 K": 18}, "doping_at_that_power_factor_per_cm3": {"300 K": 4e+20, "600 K": 9e+20, "900 K": 1e+21}, "seebeck_coefficient_at_that_power_factor_microvolt_per_K": {"300 K": 119, "600 K": 152, "900 K": 186}, "gap_of_these_bands_eV": 2.31}, "structure": {"cell": {"a": 10.365, "c": 5.853}, "sites": [["La", "3d", 0.125, 0.3547, 0], ["La", "3d", 0.357, 0.2301, 0.4952], ["Zn", "1a", 0, 0, 0.7433], ["Ge", "1b", "1/3", "2/3", 0.4188], ["Ge", "1c", "2/3", "1/3", 0.91], ["S", "1b", "1/3", "2/3", 0.7905], ["S", "1c", "2/3", "1/3", 0.2827], ["S", "3d", 0.0868, 0.2418, 0.5277], ["S", "3d", 0.1082, 0.5868, 0.2696], ["S", "3d", 0.2442, 0.159, 1.0015], ["S", "3d", 0.522, 0.1077, 0.7632]], "relaxed_in": "r²SCAN", "starting_structure": "a guess, made by putting other elements into another crystal's structure, and relaxing or resizing it with learned potentials"}, "ground_state": {"method": "r²SCAN", "program": "dft", "energy_above_hull_meV_per_atom": 0, "magnetic_order": "none"}, "notes_on_the_results": {"notes": ["The bands have a gap of 2.31 eV, against a gap of 2.33 eV without spin–orbit coupling. r²SCAN puts empty f bands too low and filled ones too high, so these results would be unreliable if the narrow f bands of La lay near a band edge, which this calculation doesn't tell.", "Within 0.3 eV of their top, the valence bands have maxima at Γ (one valley), at Γ (one valley, 0.09 eV lower), at Γ (one valley, 0.20 eV lower) and at a point near k = (0.38, −0.19, 0.03) (5 valleys, in one spin–orbit branch, 0.23 eV lower). Here k is in the reciprocal axes of the conventional cell. Valleys with a barrier of under 15 meV between them count as one. Where the coupling parts the spins, a valley that is named for a point may lie beside it. Where two bands cross, the interpolation can make the crossing look like a valley.", "The sums count the calculated bands' states within 1.2 eV of the band edges, with BoltzTraP2's limit on the Fermi function's argument (fd._FD_XMAX) set to 60. For the second set, our script finds the mean squared velocity at each energy in bins of 0.005 meV, on up to eight randomly shifted k-meshes.", "BoltzTraP2 interpolated the bands from 520 k-points that symmetry leaves distinct, and misses further points near the edges by about 3 meV. The crystal's lattice planes lie up to 9.0 Å apart, so each k-point near a band edge was put on a line of 16 across the zone, at right angles to those planes. As a check, the sums were repeated with lines of half as many, with other random shifts. That changes the given tables of Seebeck coefficients and conductivities by 4% or less, with a coefficient's size taken as at least 86 μV/K and at most 500.", "The highest power factor is sought among the dopings of 10¹⁷ to 10²¹ per cm³ that give the coefficient the carriers' own sign, and leave the Fermi level within 0.5 eV of the gap. At 900 K it is still rising at one of those limits."]}, "run_times": {"this_property": ["r²SCAN+SOC single point with band energies, 3 runs (23 atoms, 24 k-points): from 29 s (bands at 22 k-points) to 4.3 min (bands at 87 k-points) on 16 vCPUs, summing to 5.5 min.", "r²SCAN+SOC single point with band energies, 3 runs (23 atoms, 24 k-points, bands at 145 k-points): 9.9 to 18 min each on 16 vCPUs (Intel Xeon), summing to 45 min.", "BoltzTraP2, band interpolation and Boltzmann transport, 2 runs (23 atoms, 54 bands): 49 s (520 irreducible k-points) and 59 s (228 irreducible k-points) on 4 vCPUs (AMD EPYC).", "BoltzTraP2, band interpolation and search for valleys (23 atoms, 54 bands, 91 irreducible k-points): 2 s on 4 vCPUs (AMD EPYC).", "Together these used 14 vCPU-hours."]}}